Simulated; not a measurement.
{"material": "amorphous Ge₃₉As₂₂Te₃₉", "nominal_atomic_percent": {"As": 22.0, "Ge": 39.0, "Te": 39.0}, "how_its_cells_were_made": "A learned potential (a NEP) cooled 6 melts of about 100 atoms (starting temperature 1200 K) at 0.7 K/ps, under 0.3 GPa, and another, PET-MAD, annealed them. VASP, in r²SCAN+rVV10 without spin, then relaxed each glass's atoms and volume at 0 K. The melts were cooled under a load, which was chosen to bring six trial glasses near their measured densities. So fast a quench leaves more disorder than a real glass has, and the composition may really crystallise or unmix.", "cell": "Number 1 of 6. One cell's values scatter about the glass's.", "atoms_in_the_cell": {"As": 22, "Ge": 39, "Te": 39}, "structure": {"method": "A learned potential's quench, last relaxed in r²SCAN+rVV10 by our DFT code.", "cubic_cell_side_angstrom": 14.259, "positions_angstrom": {"As": [[9.45, 1.87, 6.88], [9.09, 5.72, 12.44], [2.51, 4.91, 8.28], [9.42, 12.63, 8.11], [2.09, 8.81, 3.12], [8.08, 6.25, 8.19], [0.05, 7.95, 4.12], [11.36, 12.8, 6.61], [6.51, 4.58, 9.13], [8.27, 3.01, 9.82], [7.74, 0.18, 7.52], [3.66, 11.19, 5.21], [9.13, 9.49, 10.03], [6.42, 9.07, 4.61], [7.99, 3.24, 5.39], [8.58, 3.3, 12.27], [5.33, 10.18, 1.68], [0.05, 12.34, 8.87], [12.57, 11.07, 10.09], [12.56, 9.22, 8.47], [2.53, 1.71, 10.47], [6.77, 6.33, 11.98]], "Ge": [[9.6, 9.45, 12.75], [9.87, 2.58, 2.36], [0.44, 8.12, 9.06], [7.15, 6.71, 4.57], [9.22, 6.21, 0.86], [10.15, 0.17, 5.19], [12.02, 9.63, 1.15], [8.85, 10.2, 7.68], [11.04, 7.93, 9.88], [7.41, 2.94, 1.19], [0.19, 5.63, 8.69], [0.53, 2.13, 1.29], [2.7, 6.61, 1.93], [9.15, 5.51, 5.72], [9.0, 12.52, 1.66], [12.86, 14.18, 8.09], [1.71, 13.67, 10.3], [6.63, 1.11, 9.69], [3.36, 12.08, 12.83], [13.75, 3.93, 2.73], [6.07, 3.69, 6.84], [6.71, 11.88, 0.48], [12.87, 9.8, 5.39], [0.47, 11.27, 6.61], [1.34, 6.22, 5.51], [13.57, 10.21, 12.36], [12.45, 13.74, 1.52], [10.36, 12.75, 10.56], [6.69, 11.78, 10.21], [3.73, 0.67, 1.67], [3.43, 10.06, 0.08], [1.14, 3.33, 11.88], [2.25, 2.44, 8.18], [6.5, 9.73, 6.99], [7.36, 7.78, 10.05], [3.98, 4.18, 2.82], [8.65, 10.26, 3.95], [6.3, 7.87, 14.07], [12.83, 7.4, 2.22]], "Te": [[12.94, 1.63, 13.68], [1.97, 9.09, 7.12], [13.14, 5.63, 6.45], [12.01, 7.9, 12.31], [6.62, 10.37, 12.5], [12.06, 11.3, 3.27], [3.11, 4.89, 10.82], [5.13, 13.86, 13.75], [3.61, 7.44, 13.73], [6.77, 5.94, 1.97], [13.27, 4.24, 10.5], [5.76, 1.88, 3.02], [11.51, 3.78, 0.54], [4.42, 1.64, 6.76], [3.83, 11.96, 10.24], [12.01, 1.2, 3.64], [10.8, 5.79, 3.13], [4.91, 5.67, 5.52], [10.11, 8.82, 5.81], [0.97, 13.19, 12.77], [0.31, 5.86, 0.84], [1.76, 3.66, 4.33], [9.1, 0.69, 0.54], [5.17, 8.5, 8.92], [8.02, 13.17, 4.2], [2.1, 13.24, 5.8], [0.05, 1.7, 6.79], [0.88, 13.92, 2.06], [11.61, 0.76, 10.21], [10.36, 5.46, 9.22], [7.94, 13.82, 11.44], [9.3, 8.91, 1.22], [10.77, 11.82, 13.13], [6.09, 3.21, 13.1], [4.51, 12.28, 3.01], [2.91, 2.96, 0.37], [1.46, 9.02, 11.24], [5.41, 12.08, 6.95], [1.1, 10.28, 1.22]]}}, "density": {"method": "The volume that VASP's r²SCAN+rVV10 gave after the learned potential's quench.", "known_error": "It was about 4% under the measured density in 32 chalcogenide glasses and films.", "g_per_cm3": 5.42}, "thermal_conductivity": {"method": "Calculated by the harmonic theory of Allen and Feldman, in r²SCAN+rVV10 without spin, by our plane-wave PAW DFT code. That relaxed the cell's atoms again at its volume, to 0.003 eV/Å, and found its force constants by perturbation theory, at 300 eV and Γ. They were interpolated to 4×4×4 wavevectors. The long-ranged forces of the Born charges are left out in this cell, where the filled and empty levels at that k-point, which may be a defect's, lie within 0.5 eV, and the levels there are smeared by 0.05 eV. A mode's diffusivity sums its couplings to the others by the heat flux, and we gave that sum's delta function a Gaussian's standard deviation of 0.36 meV, which is four spacings of the lower half of the modes. The modes have Bose–Einstein statistics, and the structure is frozen at every temperature. Anharmonicity, the long free paths of sound waves, any electrons' heat and a film's interfaces are left out.", "known_error": "It usually reads low, and it failed its check on changes. For about 35 chalcogenide glasses and films at room temperature, it gave a median of about 0.75 of the measured value, and 0.6 to 1.15 for eight in ten. Most bulk selenides read about 0.7, as did Ge₂Sb₂Te₅, the best-measured film, while one laboratory's films and two Te-rich glasses mostly read high. It followed the changes among bulk Ge–Ga–Se glasses, but among like tellurides it did worse than assuming none. Other temperatures are unchecked, and many such glasses soften or crystallise below 600 K.", "at_300_k_w_per_m_k": 0.175, "along_x_y_and_z_at_300_k_w_per_m_k": [0.17, 0.185, 0.169], "by_temperature_w_per_m_k": {"100 K": 0.161, "150 K": 0.169, "200 K": 0.172, "250 K": 0.174, "300 K": 0.175, "400 K": 0.176, "500 K": 0.176, "600 K": 0.176}}, "run_times": ["r²SCAN+rVV10 relaxation, perturbation theory and Allen–Feldman sums in our DFT code (100 atoms): 868 s on 16 vCPUs (AMD EPYC)."]}